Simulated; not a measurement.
{"formula": "Na3Th2PaTe6", "space_group": "C2/m", "property": "relaxed structure and formation energy", "method": {"name": "r²SCAN+rVV10", "program": "dft", "known_error": "On compounds of Pa to Cm in our tests, with or without rVV10, it missed over 50 measured formation enthalpies by 0.07 to 0.08 eV per atom and 147 volumes by 2.2% on average. Its competing phases and elements may have used any of our builds. Put on one zero, their energies agreed within 0.13 meV per atom in nine of ten, but about one magnetic run in fifty ended in another state."}, "notes": ["A learned potential took the relaxation's first steps, and DFT finished it. No distortion of lower symmetry was looked for, except any that an order of spins or orbitals brings, so the crystal may be unstable against one.", "The values with spin–orbit coupling rest on a further run, with no atom moved and the spins started along c. All the others leave it out. With Pa to Cm we haven't tested the coupling's effect on the formation energy against measurement, and it can differ much between functionals and between programs.", "The hull is built from a list of measured and predicted phases of these elements, in the same method. Most of those were relaxed by a learned potential and then loosely by DFT, which in a few left the potential's cell as it was.", "In our tests the cohesive energies of Th to Cm missed by up to 1 eV per atom.", "The states at the Fermi level are averaged over about 0.1 eV.", "A label such as Na1 counts that element's sites, in the structure's order.", "The formation energy is relative to bcc Na, fcc Th, tetragonal Pa and trigonal Te.", "Our list of phases has no other structure of this formula, so none was compared.", "Few compounds of Pa have been made, so a missing competing phase is likelier than usual.", "A partly filled 5f shell has several states in r²SCAN, and a calculation can end in one that is up to 0.1 eV per atom above the lowest, with another gap and another ranking of the magnetic orders. In our tests, r²SCAN's volumes for metals with moments on uranium, plutonium or americium ran from 6% too small to 15% too large.", "Thorium and protactinium have no stable isotopes, so this crystal is radioactive.", "DFT can miss strong correlation in the 5f bands of protactinium, so the real states at the Fermi level may be quite different.", "r²SCAN+rVV10 can give a metal moments that are too large, or that the real one lacks, and can choose the wrong order."], "caution": "Some of these results are doubtful; see the notes after them.", "structure": {"cell": {"a": 7.711, "b": 12.821, "c": 8.086, "beta": 106.97}, "sites": [["Na", "2a", 0, 0, 0], ["Na", "4g", 0, 0.3356, 0], ["Th", "4h", 0, 0.1765, 0.5], ["Pa", "2d", 0, 0.5, 0.5], ["Te", "4i", 0.2431, 0, 0.7387], ["Te", "8j", 0.2545, 0.3358, 0.7529]], "relaxed_in": "r²SCAN+rVV10", "before_relaxation": {"source": "a calculated one from the Alexandria database", "space_group": "C2/m", "cell": {"a": 7.551, "b": 13.074, "c": 8.279, "beta": 107.68}, "sites": [["Na", "2a", 0, 0, 0], ["Na", "4g", 0, 0.331, 0], ["Th", "4h", 0, 0.1662, 0.5], ["Pa", "2d", 0, 0.5, 0.5], ["Te", "4i", 0.2531, 0, 0.7444], ["Te", "8j", 0.2454, 0.3356, 0.7436]]}}, "values": {"formation_energy_eV_per_atom": -1.216, "energy_above_hull_meV_per_atom": 55, "cohesive_energy_eV_per_atom": 4.38, "band_gap_eV": 0.0, "states_at_fermi_level_per_eV_per_atom": 0.35, "unenhanced_sommerfeld_coefficient_mJ_per_K2_per_mol_of_atoms": 0.82, "density_g_per_cm3": 6.64, "volume_Å3_per_atom": 31.86, "magnetic_order": "antiferromagnetic", "kind_of_order_is_decided_in_this_method": true, "net_moment_μB_per_formula_unit": 0.0, "formation_energy_with_spin_orbit_eV_per_atom": -1.208, "band_gap_with_spin_orbit_eV": 0.0, "states_at_fermi_level_with_spin_orbit_per_eV_per_atom": 0.42, "dimensions_of_bonding": 3, "is_polar": false, "nearest_neighbours_Å": {"Na–Te": 3.13, "Pa–Te": 3.14, "Th–Te": 3.14}, "neighbours": {"Na1": "6 Te (4 at 3.13 and 2 at 3.21 Å) [NaTe₆ octahedron, angles 85 to 95°]", "Na2": "6 Te (2 at 3.18, 2 at 3.19 and 2 at 3.22 Å) [NaTe₆ octahedron, angles 84 to 98°]", "Th": "6 Te (2 at 3.14, 2 at 3.17 and 2 at 3.20 Å) [ThTe₆ octahedron, angles 86 to 99°]", "Pa": "6 Te (2 at 3.14 and 4 at 3.18 Å) [PaTe₆ octahedron, angles 83 to 97°]", "Te1": "1 Pa at 3.14 Å, 2 Th at 3.20 Å and 3 Na (1 at 3.21 and 2 at 3.22 Å)", "Te2": "3 Na (1 at 3.13, 1 at 3.18 and 1 at 3.19 Å), 2 Th at 3.14 and 3.17 Å and 1 Pa at 3.18 Å"}, "lowest_mixture_of_other_formulas": [{"formula": "Na2ThTe3", "space_group": "C2/m", "share_of_atoms": 0.591, "formation_energy_eV_per_atom": -1.354, "structure_is_from": "Alexandria"}, {"formula": "Th7Te12", "space_group": "P-6", "share_of_atoms": 0.185, "formation_energy_eV_per_atom": -1.46, "structure_is_from": "the Materials Project"}, {"formula": "Na2PaTe3", "space_group": "C2/m", "share_of_atoms": 0.159, "formation_energy_eV_per_atom": -1.164, "structure_is_from": "Alexandria"}, {"formula": "Pa7Te", "space_group": "Fm-3m", "share_of_atoms": 0.065, "formation_energy_eV_per_atom": -0.245, "structure_is_from": "Alexandria"}], "energy_above_that_mixture_meV_per_atom": 55}, "notes_on_the_results": {"notes": ["Through its 6 Te, each Na shares edges with 6 Na, 4 Th and 2 Pa, and corners with 4 Th and 2 Pa. Through its 6 Te, Th shares edges with 6 Na, 3 Th and 3 Pa, and corners with 6 Na. Through its 6 Te, Pa shares edges with 6 Na and 6 Th, and corners with 6 Na.", "The moments on protactinium are the spins alone, without the orbital moment, which opposes the spin and is usually as large or larger. The real moments on protactinium, and their order, may be quite different, and in many such metals they vanish.", "Against the structure on which the magnetic orders were first compared, the lowest one's relaxation strains the crystal by up to 1.9% and shifts atoms by up to 0.06 Å."]}, "run_times": {"relaxation_and_ground_state": ["The learned potential PET-MAD, first guess at the structure, which DFT may not use (12 atoms): 13 s on 4 vCPUs (AMD EPYC).", "r²SCAN+rVV10 single point (12 atoms, 3×3×3 k-mesh, spin-polarised): 41 s on 4 vCPUs (Intel Xeon).", "r²SCAN+rVV10 single point, 15 runs: from 12 s (12 atoms, 135 k-points, light settings) to 1.8 min (24 atoms, 144 k-points, spin-polarised) on 16 vCPUs, summing to 10 min.", "r²SCAN+rVV10 relaxation, 3 runs (spin-polarised): from 59 s (12 atoms, 108 k-points, 6 steps) to 4.0 min (24 atoms, 48 k-points, 8 steps) on 16 vCPUs (Intel Xeon), summing to 7.6 min.", "r²SCAN+rVV10 single point with band energies (24 atoms, 144 k-points, bands at 114 k-points, spin-polarised): 4.5 min on 16 vCPUs (Intel Xeon).", "r²SCAN+rVV10 single point with density of states (24 atoms, 36 k-points, 288-point k-mesh for the density of states, spin-polarised): 92 s on 16 vCPUs (Intel Xeon).", "r²SCAN+rVV10+SOC single point with density of states (24 atoms, 36 k-points, 288-point k-mesh for the density of states): 5.8 min on 16 vCPUs (Intel Xeon).", "Together these used 7.9 vCPU-hours."]}}